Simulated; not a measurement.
{"formula": "BaCa2ZnS4", "space_group": "Cmcm", "property": "point defect", "of": {"defect": "S vacancy", "site": ["S", "4a", 0, 0, 0]}, "method": {"name": "r²SCAN supercell at one k-point, searched from several starting structures in PBEsol, corrected for its size, and set against HSE06's band edges", "program": "VASP 6.6.1, with our DFT code for the band edges and the permittivity, and pydefect 0.10.1 for the correction", "known_error": "Seven anion vacancies' levels were 0.6 eV from measured ones on average; formation energies were 0.5 eV off for Schottky and Frenkel pairs, nearly all in halides, and a like calculation of neutral oxygen vacancies was 0.8 eV off."}, "notes": ["The remaining notes are on the crystal's structure and ground state.", "The gap in r²SCAN is typically 20 to 30% too narrow, by our tests."], "caution": "Some of these results are doubtful; see the notes after them.", "values": {"host_band_gap_eV": 3.04, "stable_charges": [2, 1, 0], "further_charges_may_be_stable": true, "transition_levels": [{"charges": "+2/+1", "above_valence_band_eV": 2.18, "below_conduction_band_eV": 0.87}, {"charges": "+1/0", "above_valence_band_eV": null, "below_conduction_band_eV": null}], "formation_energy_with_fermi_level_at_valence_band_top_eV": {"+2": -2.06, "+1": 0.12, "0": null}, "formation_energy_with_fermi_level_in_mid_gap_eV": 0.98, "growth_for_these_energies": {"favours_the_defect": "most", "chemical_potentials_from_elements_at_0_K_eV": {"S": -1.96}, "in_equilibrium_with": ["the phases into which the crystal would decompose, in its place", "elemental Zn", "solid ZnS from the Materials Project"]}, "opposite_growth": {"chemical_potentials_from_elements_at_0_K_eV": {"S": -0.12}, "in_equilibrium_with": ["the phases into which the crystal would decompose, in its place", "solid ZnS from the Materials Project", "solid Ba₂ZnS₃ from the Materials Project", "solid BaS₂ from the Materials Project"], "adds_to_formation_energy_eV": 1.84}, "unpaired_electrons": {"+2": 0, "+1": 1}, "capture_of_a_carrier": {"charge_before": 1, "captures": "hole", "zero_phonon_line_eV": 2.18, "relaxation_energy_eV": 0.63, "mean_phonon_energy_meV": 27, "huang_rhys_factor": 23.8, "classical_barrier_to_nonradiative_capture_eV": 0.94, "emission_peak_if_radiative_eV": 1.54, "emission_width_at_300_K_eV": 0.44}}, "structure": {"cell": {"a": 4.047, "b": 13.739, "c": 13.954}, "sites": [["Ba", "4c", 0, 0.1118, 0.25], ["Ca", "8f", 0, 0.3702, 0.0508], ["Zn", "4c", 0, 0.8383, 0.25], ["S", "4a", 0, 0, 0], ["S", "4c", 0, 0.4323, 0.25], ["S", "8f", 0, 0.2634, 0.6191]], "relaxed_in": "r²SCAN", "starting_structure": "a calculated one from the Alexandria database"}, "ground_state": {"method": "r²SCAN", "program": "our DFT code", "energy_above_hull_meV_per_atom": 27, "magnetic_order": "none"}, "notes_on_the_results": {"notes": ["The perfect crystal gains by a distortion that a defect or a carrier set off in another calculation, so it is probably unstable at 0 K, and these numbers are for the undistorted form.", "Charges from +2 to 0 were calculated, in a supercell of 80 atoms whose images lie 12.2 Å apart. There, at one mean-value k-point, away from Γ, VASP relaxed eight defect structures with PBEsol, and then, with r²SCAN, the best at each charge that the defect held. A relaxation stops, often at its first step in the second functional, once it is predicted to gain under 4 meV more in the first or 8 meV in the second, and that gain is counted. One that runs out of steps may have up to 50 meV left. The size correction (after Kumagai and Oba) uses a static permittivity taken as 11 to 53 by axis. In our DFT code's perturbation theory with r²SCAN a polar vibration is imaginary, at 35i cm⁻¹, so the crystal has no static permittivity of its own, and that vibration is taken as real and very soft. Of three sites it is on the one that is lowest at a charge of +2, by 0.26 and 0.93 eV in PBEsol. Its other charges were started only there, and on another site its levels may differ.", "Aligned by the mean electrostatic potential, HSE06's valence-band top lies 0.40 eV below r²SCAN's, and its conduction-band bottom 0.18 eV above r²SCAN's, whose gap is 2.46 eV with the supercell's settings. Unless it is said below, a deep level stays put while those edges move, so its depth changes by that edge's shift.", "The level (+1/0) isn't given: a further electron may well be held like the one before it, but this method can't show how deeply. It isn't known whether the defect can turn negative.", "At a charge of +2, its 4 nearest Ca (at first 2.79 Å away) move about 0.3 Å outwards. At a charge of +1, with one unpaired electron and 58% of the atoms' spin on four Ca and two Ba, its 4 nearest Ca (at first 2.79 Å away) move about 0.15 Å outwards.", "These energies put the crystal 27 meV per atom above its competing phases of other formulas, which is within the functional's error, so it is taken as level with them, which narrows the chemical potentials' range or fixes them.", "At a charge of +1 the defect can capture a hole from the valence-band top, which frees 2.18 eV. The atoms then move, by 3.6 amu^½ Å in mass-weighted distance, and give 0.63 eV to phonons, so the emission peaks at 1.54 eV. Of that relaxation, 0.22 eV is the correction for the cell's size, mostly for the ions' polarisation beyond it. The motion and its forces are only those within the cell. By the forces that set off that motion, the phonons' mean energy is 27 meV, and so the Huang–Rhys factor is 24. That makes the band 0.31 eV wide at half its height in the cold, and 0.44 eV at 300 K. The two states' parabolas cross 0.94 eV up, which is the classical barrier to capture without light. Any error in HSE06's gap passes into these energies. Stiff modes rule the phonons' mean energy, so the Huang–Rhys factor is a lower bound. In our tests in GaN, this method's emission peaks were 0.15 to 0.9 eV too low.", "These further numbers aren't settled. By r²SCAN's own states, at +2, +1 and 0, (+1/0) lies 0.01 eV inside the conduction band.", "These numbers aren't settled, and are only for information. With the Fermi level at the valence-band top, the formation energy came out at 3.14 eV or less at a charge of 0. A bound isn't a run's energy, but that of the next charge with a weakly bound carrier added.", "With the Fermi level less than 1.03 eV above the valence-band top its energy is below zero, so it would form until it had pushed the Fermi level back.", "HSE06 often makes so wide a gap too narrow, by a few tenths of an eV or, in the widest, by over 2 eV, so levels may lie further from one edge or both than is given, and one just inside the true gap may be missed. The edges' error also passes into the formation energies of charged states, and of those with a shallow or localised carrier."]}, "run_times": {"this_property": ["Our DFT code, r²SCAN single point (16 atoms, 24 k-points): 12 s on 4 vCPUs (AMD EPYC).", "Our DFT code, HSE06 single point with band energies (16 atoms, 24 k-points, bands at 2 k-points): 92 s on 16 vCPUs (AMD EPYC).", "Our DFT code, r²SCAN single point with band energies (16 atoms, 96 k-points, bands at 4 k-points): 22 s on 4 vCPUs (AMD EPYC).", "Our DFT code, r²SCAN DFPT Γ-point phonons, permittivity and Born charges with their ground state (16 atoms, 48 k-points, further k-points of its own for the field's response): 46 s on 16 vCPUs (AMD EPYC).", "pydefect, finite-size charge corrections, 10 runs: 2 to 3 s each on 4 vCPUs, summing to 24 s.", "Its runs, timed or not, include those on the perfect crystal, and any on an element, but not those behind its hull of competing phases."]}}